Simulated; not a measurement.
{"formula": "Pd6Cu2Ag", "space_group": "P-6m2", "property": "electric field gradients and quadrupole couplings", "method": {"name": "r²SCAN", "program": "our DFT code", "known_error": "In our tests on 74 crystals, 83 quadrupole couplings of various elements lay typically 10% from the measured ones, and within 25% four times in five, though small ones can be far off."}, "notes": ["The gradients are for atoms at rest. Vzz is the tensor's principal value of largest size. A coupling is the size of eQVzz/h, for the isotope's tabulated quadrupole moment Q (Stone, IAEA, INDC(NDS)-0833, 2021). A site's number counts its element's sites in the structure's order."], "caution": "Some of these results are doubtful; see the notes after them.", "values": {"sites": {"Pd1": {"Vzz_1e21_V_per_m2": -2.5, "asymmetry": 0.0, "isotope": "105Pd", "quadrupole_coupling_size_MHz": 39.8, "highest_NQR_line_MHz": 12.0}, "Pd2": {"Vzz_1e21_V_per_m2": -0.88, "asymmetry": 0.0, "isotope": "105Pd", "quadrupole_coupling_size_MHz": 14.0, "highest_NQR_line_MHz": 4.19}, "Pd3": {"Vzz_1e21_V_per_m2": -4.93, "asymmetry": 0.0, "isotope": "105Pd", "quadrupole_coupling_size_MHz": 78.7, "highest_NQR_line_MHz": 23.6}, "Cu": {"Vzz_1e21_V_per_m2": -1.02, "asymmetry": 0.0, "Vzz_axis": "along c", "isotope": "63Cu", "quadrupole_coupling_size_MHz": 5.45, "highest_NQR_line_MHz": 2.72}, "Ag": {"Vzz_1e21_V_per_m2": -1.81, "asymmetry": 0.0}}}, "structure": {"cell": {"a": 2.732, "c": 20.412}, "sites": [["Pd", "2g", 0, 0, 0.2312], ["Pd", "2g", 0, 0, 0.4352], ["Pd", "2h", "1/3", "2/3", 0.1166], ["Cu", "2h", "1/3", "2/3", 0.3333], ["Ag", "1a", 0, 0, 0]], "relaxed_in": "r²SCAN", "starting_structure": "a calculated one from the Alexandria database"}, "ground_state": {"method": "r²SCAN", "program": "our DFT code", "energy_above_hull_meV_per_atom": 74, "magnetic_order": "none"}, "notes_on_the_results": {"notes": ["By Löwdin's projections, Cu's d orbitals hold 9.79 electrons, and dxy + dx²−y² − (dxz + dyz)/2 − dz² is +0.03, with z along the axis of Vzz. These counts move charge from anions to cations, so they compare only between sites with like neighbours, and to about 0.03 electron. A positive imbalance makes Vzz more positive, but uneven p orbitals, which aren't counted, often outweigh it.", "The gradient at Pd1, Pd2 and Pd3 is what is left of large parts that cancel. In our repeats of gradients over 0.3 × 10²¹ V/m² that passed our other checks, our DFT code's and VASP's sizes differed by over a quarter at 3 of 36 sites of Pd and 12 of 55 of Pt.", "At Pd1, Pd2, Pd3 and Ag, a coarser mesh of k-points may change the gradient by up to a quarter, or by 0.04 × 10²¹ V/m² where it is small."]}, "run_times": {"this_property": ["Our DFT code, r²SCAN single point with electric field gradients (9 atoms, 3,600 k-points): 42 s on 16 vCPUs (Intel Xeon).", "Our DFT code, r²SCAN single point with electric field gradients (9 atoms, 2,116 k-points): 41 s on 4 vCPUs (AMD EPYC).", "Our DFT code, r²SCAN single point (9 atoms, 972 k-points): 97 s on 4 vCPUs (Intel Xeon).", "Together these used 20 vCPU-minutes."]}}